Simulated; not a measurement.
{"formula": "BaSrMgAsP", "space_group": "Cmc2_1", "property": "effective masses", "method": {"name": "r²SCAN+rVV10 without spin–orbit coupling or phonons, as the bare bands' conductivity masses, averaged over each edge's carriers at 300 K", "program": "The DFT code and BoltzTraP2 26.3.1", "known_error": "In our tests against HSE06 with spin–orbit coupling, r²SCAN's mean masses were 8% off for the electrons of 12 semiconductors and 13% off for the holes of nine, which were mostly too light."}, "notes": ["A carrier's mass is the harmonic mean over directions.", "The distance to the next band is the least at one k-point, among the states within 0.1 eV of the edge.", "Coordinates of k are in the reciprocal axes of the conventional cell.", "The remaining notes are on the crystal's structure and ground state.", "The gap in r²SCAN+rVV10 is typically 20 to 30% too narrow, by our tests."], "values": {"electron_mass_mₑ": 0.38, "electron_masses_by_direction_mₑ": {"along a": 0.19, "along c": 0.71, "along b": 0.88}, "electron_density_of_states_mass_mₑ": 0.47, "effective_density_of_conduction_states_at_300_K_per_cm3": 8.2e+18, "conduction_bottom_at": "zone-boundary point k = (0, 1, 0)", "distance_to_the_next_conduction_band_eV": 1.0, "hole_mass_mₑ": 0.69, "hole_masses_by_direction_mₑ": {"along c": 0.39, "along a": 0.99, "along b": 1.2}, "hole_density_of_states_mass_mₑ": 0.81, "effective_density_of_valence_states_at_300_K_per_cm3": 1.8e+19, "valence_top_at": "Γ", "distance_to_the_next_valence_band_eV": 0.03}, "structure": {"cell": {"a": 4.484, "b": 17.455, "c": 7.426}, "sites": [["Ba", "4a", 0, 0.1996, 0], ["Sr", "4a", 0, 0.0311, 0.3045], ["Mg", "4a", 0, 0.409, 0.155], ["As", "4a", 0, 0.1649, 0.5683], ["P", "4a", 0, 0.4462, 0.5091]], "relaxed_in": "r²SCAN+rVV10", "starting_structure": "a calculated one from the Open Quantum Materials Database"}, "ground_state": {"method": "r²SCAN+rVV10", "program": "dft", "energy_above_hull_meV_per_atom": 3, "magnetic_order": "none"}, "run_times": {"this_property": ["r²SCAN+rVV10 single point with band energies (10 atoms, 36 k-points, bands at 42 k-points): 21 s on 4 vCPUs (AMD EPYC).", "r²SCAN+rVV10 single point with band energies, 5 runs (10 atoms, 36 k-points): from 12 s (bands at 176 k-points) to 21 s (bands at 320 k-points) on 16 vCPUs (AMD EPYC), summing to 81 s.", "BoltzTraP2, band interpolation and Boltzmann transport (10 atoms, 5 bands, 602 irreducible k-points): 21 s on 4 vCPUs (AMD EPYC).", "Together these used 24 vCPU-minutes."]}}